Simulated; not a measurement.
{"formula": "La5Ga5Al2", "space_group": "C2/m", "property": "plasma frequency and Fermi velocity", "method": {"name": "r²SCAN", "program": "The DFT code and BoltzTraP2 26.3.1", "known_error": "In our tests on 28 metals, its plasma frequencies missed the measured ones by 13% in the median and were mostly too high, most of all in the magnets Fe and FeSn, at 1.7 and 2.6 times the measured."}, "notes": ["BoltzTraP2 interpolated the bands from 1440 irreducible k-points. The sums over the Fermi surface are at 300 K, without spin–orbit coupling. The plasma frequency is Drude's, unscreened. All electrons are taken to have one mean free path λ, which isn't calculated. Correlations that make electrons heavier are left out."], "structure": {"cell": {"a": 15.601, "b": 4.263, "c": 11.483, "beta": 124.84}, "sites": [["La", "2a", 0, 0, 0], ["La", "4i", 0.3054, 0, 0.4059], ["La", "4i", 0.3704, 0, 0.1881], ["Ga", "2c", 0, 0, 0.5], ["Ga", "4i", 0.0681, 0, 0.3416], ["Ga", "4i", 0.3084, 0, 0.874], ["Al", "4i", 0.3931, 0, 0.739]], "relaxed_in": "r²SCAN", "starting_structure": "a calculated one from the Alexandria database"}, "values": {"plasma_frequency_eV": 2.84, "rms_fermi_velocity_1e5_m_per_s": 3.74, "resistivity_times_mean_free_path_1e-16_ohm_m2": 23.8, "lowest_plasma_frequency_eV": 2.24, "highest_plasma_frequency_eV": 3.56, "resistivity_times_mean_free_path_along_best_axis_1e-16_ohm_m2": 15.1, "resistivity_times_mean_free_path_along_worst_axis_1e-16_ohm_m2": 38.1}, "ground_state": {"method": "r²SCAN", "program": "dft", "energy_above_hull_meV_per_atom": 84, "magnetic_order": "none"}, "notes_on_the_results": {"notes": ["The plasma frequency is 3.56 eV along b, 2.56 at 10° from c and 2.24 at 10° from the normal to the bc plane, with a root mean square of 2.84. On their own k-mesh, these sums have 0.58 states per eV and atom at the Fermi level.", "The resistivity times λ is 15.1 × 10⁻¹⁶ Ω m² along b, 29.6 at 12° from c and 38.1 at 12° from the normal to the bc plane, with a harmonic mean of 23.8."]}, "run_times": {"this_property": ["r²SCAN single point with band energies, 7 runs (12 atoms, 144 k-points): from 13 s (bands at 198 k-points) to 60 s (bands at 1,440 k-points) on 16 vCPUs, summing to 3.4 min.", "BoltzTraP2, band interpolation and Boltzmann transport, 4 runs (12 atoms): from 2 s (6 bands, 69 irreducible k-points) to 9 s (7 bands, 1,440 irreducible k-points) on 4 vCPUs (AMD EPYC), summing to 16 s.", "Together these used 56 vCPU-minutes."]}}